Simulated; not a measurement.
{"series": "Se in place of P at the dislocations of InP", "what_changes": "the dislocation", "about": "These values are gathered from the members' own records, and the series may have further members that aren't given here. A pair of members is compared in the methods that have both. The methods disagree on it if two put it in opposite orders, each by more than any stated margin, and it's otherwise too close to tell if one is within that margin. Signs are counted likewise. A percentage is null where the mean size is within the margin. Agreement between methods doesn't show that they're right.", "quantities": [{"quantity": "the binding energy at the best place found, with the Fermi level at mid-gap unless a note says otherwise, in eV (positive for attraction)", "methods_and_checks": ["Plane-wave PAW DFT, on periodic arrays of dislocations 1 to 4 nm apart. r²SCAN relaxed the structures, and the other methods are single points. This kind of calculation missed its small check against measurements. In Si, r²SCAN binds neutral O 44% and neutral B 90% more strongly than measured, and neutral Au 53% more weakly, though measurements average over sites. A weaker check of sites, mostly against images of nitride alloys, passed with 9 of 10: in eight cases in GaN, AlN and diamond (four from one experiment) r²SCAN puts the solute on the observed side of the core, as its size alone would, and in GaN it picks the dislocation that gathers more Al, but not the one that gathers more Mg. Binding energies in other hosts, and the charge levels, are unchecked."], "members": [{"member": "30° Shockley partial (In core)", "note": "Its charge is +1 at the core and +1 in the perfect crystal. Its Fermi level is 65% of the way up the gap. Its record lists doubts.", "dielectric-dependent r²SCAN hybrid": 0.3}, {"member": "30° Shockley partial (P core)", "note": "Its charge is +1 at the core and +1 in the perfect crystal. Its record lists doubts.", "r²SCAN": -0.03, "HSE06": -0.04, "dielectric-dependent r²SCAN hybrid": -0.04}, {"member": "90° Shockley partial (In core; double period)", "note": "Its charge is +1 at the core and +1 in the perfect crystal. Its Fermi level is 64% of the way up the gap. Its record lists doubts."}, {"member": "90° Shockley partial (P core; double period)", "note": "Its charge is +1 at the core and +1 in the perfect crystal. Its record lists doubts."}, {"member": "perfect 60° dislocation (In core)", "note": "Its charge is +1 at the core and +1 in the perfect crystal. Its record lists doubts.", "r²SCAN": 0.07, "HSE06": 0.06, "dielectric-dependent r²SCAN hybrid": 0.07}, {"member": "perfect 60° dislocation (P core)", "note": "Its charge is +1 at the core and +1 in the perfect crystal. Its Fermi level is 63% of the way up the gap. Its record lists doubts.", "r²SCAN": 0.39, "HSE06": 0.43, "dielectric-dependent r²SCAN hybrid": 0.43}, {"member": "Lomer edge dislocation (In core)", "note": "Its charge is +1 at the core and +1 in the perfect crystal. Its record lists doubts."}, {"member": "perfect screw dislocation (glide set)", "note": "Its charge is +1 at the core and +1 in the perfect crystal.", "r²SCAN": 0.3, "dielectric-dependent r²SCAN hybrid": 0.31}]}]}